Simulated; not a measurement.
{"formula": "TiV4Mo3", "space_group": "P4/mmm", "property": "electric field gradients and quadrupole couplings", "method": {"name": "r²SCAN", "program": "dft", "known_error": "In our tests on 74 crystals, none a known magnet or with a U, 83 quadrupole couplings lay typically 10% from the measured ones, but small ones can be far off, and in four salts with nearly degenerate d orbitals Fe's Mössbauer splittings were mostly 1.6 to 3 times too large."}, "notes": ["The gradients are for atoms at rest. Vzz is the tensor's principal value of largest size. A coupling is the size of eQVzz/h, for the isotope's tabulated quadrupole moment Q (Stone, IAEA, INDC(NDS)-0833, 2021). A site's number counts its element's sites in the structure's order.", "The gradients are those of the magnetic state, whose order, uneven filling of the orbitals or slight distortion can give a site a gradient or an asymmetry that the structure's symmetry forbids. Where it makes a site's atoms differ, the largest is given. An NQR line leaves out the hyperfine field of that order, which would split it."], "caution": "Some of these results are doubtful; see the notes after them.", "values": {"sites": {"Ti": {"Vzz_1e21_V_per_m2": -0.02}, "V": {"Vzz_1e21_V_per_m2": -1.32, "asymmetry": 0.89, "Vzz_axis": "at right angles to c", "isotope": "51V", "quadrupole_coupling_size_MHz": 1.66, "highest_NQR_line_MHz": 0.325}, "Mo1": {"Vzz_1e21_V_per_m2": 0.4, "asymmetry": 0.0, "isotope": "95Mo", "quadrupole_coupling_size_MHz": 0.213, "highest_NQR_line_MHz": 0.064}, "Mo2": {"Vzz_1e21_V_per_m2": 0.42, "asymmetry": 0.0, "isotope": "95Mo", "quadrupole_coupling_size_MHz": 0.225, "highest_NQR_line_MHz": 0.068}, "Mo3": {"Vzz_1e21_V_per_m2": -1.14, "asymmetry": 0.0, "isotope": "95Mo", "quadrupole_coupling_size_MHz": 0.604, "highest_NQR_line_MHz": 0.181}}}, "structure": {"cell": {"a": 4.347, "c": 6.152}, "sites": [["Ti", "1a", 0, 0, 0], ["V", "4i", 0, 0.5, 0.2565], ["Mo", "1b", 0, 0, 0.5], ["Mo", "1c", 0.5, 0.5, 0], ["Mo", "1d", 0.5, 0.5, 0.5]], "relaxed_in": "r²SCAN", "starting_structure": "a calculated one from the Alexandria database"}, "ground_state": {"method": "r²SCAN", "program": "dft", "energy_above_hull_meV_per_atom": 36, "magnetic_order": "ferromagnetic"}, "notes_on_the_results": {"notes": ["By Löwdin's projections, V's d orbitals hold 3.94 electrons, and dxy + dx²−y² − (dxz + dyz)/2 − dz² is −0.01, with z along the axis of Vzz. These counts move charge from anions to cations, so they compare only between sites with like neighbours, and to about 0.03 electron. A positive imbalance makes Vzz more positive, but uneven p orbitals, which aren't counted, often outweigh it.", "At Ti, Mo1, Mo2 and Mo3, a coarser mesh of k-points may change the gradient by up to a quarter, or by 0.04 × 10²¹ V/m² where it is small.", "At Ti the asymmetry comes out as 0.00, and 49Ti's coupling and highest NQR line as 0.141 and 0.03 MHz. Only Vzz is given as a value, and it shows only that the gradient is near zero, since in a metal so small a one may be mostly the k-mesh's noise.", "Where the asymmetry is near 1, Vzz's sign and axis say little.", "The remaining notes are on the crystal's structure and ground state.", "DFT often gives a metal weak moments that the real one lacks, so this one's may not be real."]}, "run_times": {"this_property": ["r²SCAN single point with electric field gradients, 2 runs (8 atoms, spin-polarised): 49 s (1,694 k-points) and 79 s (3,388 k-points) on 16 vCPUs (AMD EPYC).", "r²SCAN single point (8 atoms, 720 k-points, spin-polarised): 53 s on 4 vCPUs (AMD EPYC).", "Together these used 38 vCPU-minutes."]}}